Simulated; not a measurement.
{"material": "amorphous SiO₂/largely crystalline HfO₂ with an oxide layer of 50% Bi and 50% Ge", "family": "dipole layers between amorphous silica and largely crystalline hafnia", "design": {"dopant": "Ge", "codopant": "Bi", "share": 50}, "added_cations_1e14_per_cm2": {"Bi": 3.63, "Ge": 3.63}, "method": "Learned potentials made this structure. NEP89 quenched the two films, and PET-MAD relaxed them, and then, with every mass set to 25 u, melted the middle of the stack at 5000 K, held it at 3200 K for 4.5 ps, cooled it to 1400 K in 9 ps and then to 100 K, and relaxed it. r²SCAN at 500 eV (PAW, Γ point, dipole correction) then relaxed it for up to 12 steps, towards 0.12 eV/Å. Atoms tagged 0 stayed where the potentials put them, and those tagged 2 moved as one body. The undoped stacks' and crystalline oxides' values were calculated beforehand in the DFT code, with the same PAW files. A threshold shift is the vacuum step of a blank, which is the same stack with a layer of HfO₂, less this stack's.", "check_against_measurements": "This method missed its check: for six elements, differences between mean shifts were 0.32 V off, where 0.25 was allowed and predicting no change gives 0.44. That supports a large change's direction, and not its size. The other quantities are unchecked. No measured shift was compared for Bi. No measured shift was compared for Ge.", "limits": "There is no silicon channel, gate metal or fixed charge, and the layer was put at the interface by hand. The potentials have no explicit long-range electrostatics. PET-MAD's energies favour large dipoles more than r²SCAN's do, so it probably exaggerates differences between layers. The slab's free faces can set its gap. The melt's height is fixed by an assumed volume for each oxide, which the added thickness mostly repeats.", "note": "This is one small glass. Its step scatters from glass to glass by 0.6 to 1.2 V, depending on the layer, so only the mean of many is a prediction. A state's shares are as the DFT code divides it among the atoms, and another division would give other shares.", "zero_of_the_shifts": "The blank only adds HfO₂ to HfO₂, which should shift nothing, yet its vacuum step lies 0.26 ± 0.05 V from that of the stack with no layer, for an unknown cause. So the zero of these shifts is unsure by about that much, and those from the blank were mostly more negative than the measured ones.", "threshold_shift_of_all_cells_V": {"mean": -0.493, "standard_error": 0.067, "cells": 128, "mean_from_the_stack_with_no_layer": -0.228}, "r2SCAN": {"vacuum_step_hafnia_less_silica_eV": -1.01, "slab_gap_eV": 2.877, "highest_filled_state_shares": {"O": 0.8, "Si": 0.0, "Hf": 0.04, "Bi": 0.15, "Ge": 0.01}, "lowest_empty_state_shares": {"O": 0.4, "Si": 0.02, "Hf": 0.0, "Bi": 0.57, "Ge": 0.01}, "threshold_shift_V": -0.285, "largest_force_left_eV_per_angstrom": 1.315, "dopants": {"Bi": {"effective_coordination_number": 3.04, "oxygen_bond_angstrom": 2.13, "share_of_its_oxygens_on_Si": 0.58, "share_of_its_oxygens_on_Hf": 0.33}, "Ge": {"effective_coordination_number": 3.97, "oxygen_bond_angstrom": 1.753, "share_of_its_oxygens_on_Si": 0.33, "share_of_its_oxygens_on_Hf": 0.25}}, "Si_O_Si_bridges": 41, "oxygens_on_one_Si": 14, "O_O_bonds": 0}, "structure_from_the_learned_potentials": {"cell_angstrom": [10.5, 10.5, 29.0], "elements": "O O Si O O O O Si O O O Si O O O Si O Si Si O O O O O O O Si O Si Si O O O Si O O Si O Si O Si O O O O Si O O Si O Si O O O O Si O O Si O O Si Si O O Si Si O Si Si O O O O Hf O O O O O O O O O Hf Hf O Hf Hf O O Hf O Hf O O O Hf O Hf Hf O O O O O O Hf Hf O O O Hf Hf O O Hf O Hf O O Hf O O O Hf O O O O Hf Hf O Hf O O O Hf O O O O Hf Hf Bi O O Ge O O O O O O O Bi O O O Ge O Bi O Ge Bi Ge", "tags": "1000100110000110010010110010011010101111100110011111001110000100111100112212111222122212111221121121212122212211121212112222122111122211211121211111111111111111111111", "positions_angstrom": [[6.443, 9.126, 9.76], [10.329, 9.98, 5.324], [3.38, 1.358, 6.027], [6.757, 5.049, 8.221], [0.611, 9.36, 9.912], [6.169, 8.656, 5.523], [4.841, 9.188, 7.706], [3.833, 9.13, 11.578], [8.919, 8.59, 15.593], [3.032, 5.545, 5.098], [8.821, 7.913, 5.4], [7.364, 7.682, 6.067], [7.902, 3.769, 6.252], [8.427, 7.579, 10.203], [3.912, 2.456, 13.066], [0.332, 0.782, 6.142], [10.494, 8.426, 7.432], [4.31, 2.053, 8.991], [10.331, 9.633, 8.521], [9.469, 2.91, 8.248], [3.75, 3.669, 15.439], [4.723, 3.605, 8.848], [4.424, 5.981, 9.475], [5.466, 0.919, 9.141], [10.488, 4.592, 6.544], [1.016, 7.548, 5.133], [9.314, 2.871, 9.858], [3.54, 8.05, 5.761], [9.413, 3.357, 6.687], [7.928, 8.589, 14.316], [8.126, 1.904, 10.367], [0.295, 0.471, 7.745], [0.183, 2.478, 10.675], [10.304, 8.426, 5.802], [4.963, 7.968, 11.836], [1.853, 0.997, 5.706], [1.227, 8.189, 10.858], [8.93, 4.361, 10.419], [3.387, 1.405, 11.928], [0.601, 2.744, 13.429], [0.431, 1.784, 12.123], [9.912, 2.078, 5.82], [6.963, 6.157, 5.763], [6.337, 4.716, 10.786], [1.126, 4.679, 9.074], [3.625, 4.202, 5.865], [1.872, 6.428, 7.264], [2.312, 8.725, 11.957], [7.774, 8.538, 9.083], [3.848, 9.453, 9.996], [5.593, 4.891, 9.342], [9.732, 0.734, 12.488], [3.558, 1.579, 7.634], [3.666, 2.724, 5.175], [7.676, 3.559, 12.737], [5.145, 9.824, 9.123], [4.264, 0.061, 12.228], [4.324, 0.111, 5.56], [2.386, 6.914, 5.78], [5.187, 4.408, 6.232], [7.48, 7.823, 7.666], [8.962, 7.392, 11.723], [4.714, 9.126, 6.104], [2.556, 3.998, 7.088], [2.001, 7.16, 9.93], [3.87, 2.161, 14.689], [7.789, 4.669, 11.502], [3.539, 2.034, 10.434], [6.7, 4.818, 6.609], [1.29, 4.928, 7.5], [8.24, 6.035, 12.241], [8.761, 9.793, 8.855], [6.117, 5.883, 23.837], [0.867, 8.637, 22.077], [6.777, 0.635, 16.001], [0.859, 5.909, 21.885], [2.886, 7.164, 19.596], [5.182, 1.42, 15.241], [1.35, 4.88, 18.141], [4.371, 8.639, 22.065], [4.37, 0.664, 21.88], [6.118, 0.633, 23.833], [7.667, 10.218, 17.92], [2.615, 5.884, 23.831], [9.62, 9.757, 22.374], [7.865, 1.92, 23.47], [6.176, 1.94, 19.864], [7.866, 7.169, 23.467], [0.609, 0.772, 19.71], [5.831, 7.093, 19.454], [2.474, 10.069, 20.254], [4.367, 1.922, 23.464], [4.366, 3.388, 22.074], [4.236, 0.872, 19.696], [6.11, 4.656, 20.253], [9.617, 8.322, 23.902], [8.102, 7.743, 18.734], [7.955, 0.817, 19.688], [6.115, 8.324, 23.889], [4.323, 5.787, 19.79], [4.367, 7.174, 23.458], [0.56, 7.721, 18.891], [6.115, 3.074, 23.898], [7.211, 2.172, 17.264], [0.863, 3.385, 22.074], [9.614, 5.88, 23.837], [7.873, 8.634, 22.076], [9.589, 8.204, 17.498], [9.612, 4.504, 22.367], [9.614, 3.072, 23.894], [4.304, 9.714, 18.604], [9.621, 5.246, 20.084], [7.718, 5.97, 19.71], [2.614, 4.505, 22.367], [9.522, 10.047, 20.281], [2.62, 8.323, 23.888], [2.314, 8.839, 18.587], [9.62, 0.631, 23.846], [2.662, 3.321, 17.984], [2.644, 4.658, 20.3], [2.614, 3.073, 23.894], [2.62, 9.756, 22.363], [7.872, 0.658, 21.889], [4.368, 5.909, 21.881], [2.329, 1.977, 19.449], [0.865, 1.92, 23.466], [2.621, 0.632, 23.831], [9.766, 6.396, 17.008], [5.737, 9.043, 16.558], [6.27, 9.94, 20.24], [6.073, 3.314, 18.398], [6.117, 4.505, 22.368], [7.863, 3.38, 22.074], [0.864, 7.171, 23.466], [9.556, 1.973, 19.356], [9.284, 4.228, 15.169], [7.864, 5.908, 21.885], [1.043, 5.967, 19.747], [4.374, 4.564, 18.187], [1.217, 2.772, 16.718], [0.862, 0.662, 21.885], [7.883, 1.828, 14.638], [6.124, 9.757, 22.363], [6.234, 8.844, 18.574], [7.704, 1.07, 12.29], [8.574, 8.539, 12.8], [2.646, 1.184, 15.01], [5.281, 7.33, 13.413], [4.756, 5.65, 13.507], [6.449, 4.278, 15.374], [0.736, 10.099, 18.06], [6.813, 7.365, 14.262], [7.547, 4.778, 18.16], [4.16, 8.359, 14.282], [7.155, 9.995, 14.342], [2.623, 5.296, 10.413], [1.84, 0.983, 12.032], [0.073, 7.385, 11.683], [4.394, 2.056, 18.027], [4.331, 8.117, 15.988], [2.818, 8.39, 16.731], [0.617, 1.511, 15.178], [4.699, 6.377, 16.229], [7.839, 3.58, 14.55], [9.68, 4.314, 17.292], [4.887, 5.013, 15.149]]}, "structure_after_r2SCAN": {"cell_angstrom": [10.5, 10.5, 29.0], "elements": "O O Si O O O O Si O O O Si O O O Si O Si Si O O O O O O O Si O Si Si O O O Si O O Si O Si O Si O O O O Si O O Si O Si O O O O Si O O Si O O Si Si O O Si Si O Si Si O O O O Hf O O O O O O O O O Hf Hf O Hf Hf O O Hf O Hf O O O Hf O Hf Hf O O O O O O Hf Hf O O O Hf Hf O O Hf O Hf O O Hf O O O Hf O O O O Hf Hf O Hf O O O Hf O O O O Hf Hf Bi O O Ge O O O O O O O Bi O O O Ge O Bi O Ge Bi Ge", "tags": "1000100110000110010010110010011010101111100110011111001110000100111100112212111222122212111221121121212122212211121212112222122111122211211121211111111111111111111111", "positions_angstrom": [[6.406, 9.213, 9.749], [10.329, 9.98, 5.324], [3.38, 1.358, 6.027], [6.757, 5.049, 8.221], [0.55, 9.372, 9.928], [6.169, 8.656, 5.523], [4.841, 9.188, 7.706], [3.642, 9.271, 11.533], [8.481, 8.65, 15.708], [3.032, 5.545, 5.098], [8.821, 7.913, 5.4], [7.364, 7.682, 6.067], [7.902, 3.769, 6.252], [8.268, 7.591, 10.266], [3.483, 2.617, 12.982], [0.332, 0.782, 6.142], [10.494, 8.426, 7.432], [4.203, 2.092, 9.018], [10.331, 9.633, 8.521], [9.469, 2.91, 8.248], [3.348, 3.866, 15.237], [4.723, 3.605, 8.848], [4.337, 6.024, 9.353], [5.338, 0.952, 9.28], [10.488, 4.592, 6.544], [1.016, 7.548, 5.133], [9.184, 2.967, 9.82], [3.54, 8.05, 5.761], [9.413, 3.357, 6.687], [7.57, 8.765, 14.356], [7.898, 2.024, 10.15], [0.295, 0.471, 7.745], [-0.061, 2.567, 10.767], [10.304, 8.426, 5.802], [4.838, 8.2, 11.81], [1.853, 0.997, 5.706], [1.079, 8.193, 10.918], [8.766, 4.448, 10.362], [3.05, 1.527, 11.869], [0.042, 2.64, 13.552], [0.082, 1.786, 12.183], [9.912, 2.078, 5.82], [6.963, 6.157, 5.763], [6.191, 4.8, 10.784], [1.127, 4.654, 9.072], [3.625, 4.202, 5.865], [1.872, 6.428, 7.264], [2.156, 8.826, 11.955], [7.725, 8.555, 9.089], [3.711, 9.485, 9.93], [5.528, 4.941, 9.291], [9.366, 0.685, 12.307], [3.558, 1.579, 7.634], [3.666, 2.724, 5.175], [7.516, 3.48, 12.648], [5.058, 9.847, 9.133], [4.015, 0.238, 12.138], [4.324, 0.111, 5.56], [2.386, 6.914, 5.78], [5.187, 4.408, 6.232], [7.48, 7.823, 7.666], [8.766, 7.434, 11.814], [4.714, 9.126, 6.104], [2.556, 3.998, 7.088], [1.862, 7.137, 10.02], [3.472, 2.344, 14.626], [7.645, 4.709, 11.48], [3.249, 2.123, 10.356], [6.7, 4.818, 6.609], [1.29, 4.928, 7.5], [8.087, 6.028, 12.302], [8.748, 9.781, 8.85], [5.107, 6.187, 23.622], [-0.143, 8.941, 21.862], [6.444, 0.946, 15.945], [-0.151, 6.214, 21.671], [1.871, 7.44, 19.456], [4.878, 1.672, 15.058], [0.257, 5.179, 17.888], [3.361, 8.943, 21.85], [3.36, 0.968, 21.665], [5.108, 0.937, 23.618], [7.044, 10.288, 17.704], [1.605, 6.189, 23.616], [8.61, 10.061, 22.16], [6.856, 2.224, 23.255], [5.117, 2.303, 19.926], [6.856, 7.473, 23.252], [-0.336, 1.03, 19.538], [4.777, 7.28, 18.846], [1.507, 10.284, 20.034], [3.357, 2.226, 23.249], [3.356, 3.692, 21.86], [3.298, 1.09, 19.558], [5.129, 5.017, 20.057], [8.607, 8.626, 23.687], [7.08, 8.239, 19.156], [6.973, 1.186, 19.467], [5.105, 8.628, 23.674], [3.348, 6.126, 19.584], [3.357, 7.478, 23.244], [-0.347, 8.09, 18.842], [5.105, 3.378, 23.684], [6.194, 2.074, 17.648], [-0.147, 3.689, 21.859], [8.604, 6.184, 23.622], [6.863, 8.938, 21.862], [8.554, 8.705, 17.769], [8.602, 4.808, 22.152], [8.604, 3.376, 23.68], [3.356, 9.996, 18.365], [8.64, 5.329, 20.002], [6.862, 6.194, 19.368], [1.604, 4.809, 22.152], [8.544, 10.331, 20.038], [1.61, 8.628, 23.673], [1.45, 9.074, 18.342], [8.61, 0.936, 23.631], [1.661, 3.615, 18.122], [1.592, 4.927, 20.02], [1.605, 3.377, 23.679], [1.61, 10.06, 22.148], [6.863, 0.962, 21.674], [3.358, 6.213, 21.667], [1.382, 2.239, 19.541], [-0.145, 2.224, 23.251], [1.612, 0.936, 23.616], [8.245, 6.629, 17.82], [5.012, 9.186, 16.42], [5.23, 10.328, 20.011], [4.996, 3.557, 18.424], [5.107, 4.809, 22.154], [6.854, 3.685, 21.86], [-0.146, 7.475, 23.251], [8.637, 2.267, 19.244], [8.766, 4.934, 15.012], [6.854, 6.212, 21.67], [-0.019, 6.257, 19.536], [3.347, 4.834, 18.065], [0.422, 2.78, 16.784], [-0.147, 0.966, 21.67], [7.81, 2.211, 15.205], [5.114, 10.061, 22.149], [5.325, 9.109, 18.413], [7.39, 1.01, 11.873], [8.3, 8.584, 12.874], [2.286, 1.374, 15.07], [4.922, 7.5, 13.395], [4.429, 5.813, 13.297], [6.042, 4.342, 15.061], [-0.181, 10.34, 17.824], [6.404, 7.588, 14.286], [6.504, 4.816, 17.968], [3.643, 8.429, 14.16], [6.935, 10.275, 14.311], [2.615, 5.295, 10.415], [1.524, 1.049, 12.048], [-0.112, 7.473, 11.774], [3.345, 2.337, 17.959], [3.692, 8.156, 15.887], [2.145, 8.326, 16.622], [0.218, 1.362, 15.306], [4.255, 6.468, 16.035], [7.6, 3.814, 14.437], [8.736, 4.553, 17.183], [4.502, 5.14, 14.934]]}, "run_times": ["melt and quench of 2 cells with the learned potential PET-MAD, 64 runs (166 atoms): 2,166 to 7,622 s each on 4 vCPUs (AMD EPYC, Intel Xeon).", "r²SCAN relaxation, 128 runs (166 atoms): 136 to 1,329 s each on 16 vCPUs (AMD EPYC, Intel Xeon).", "HSE06 single point, 4 runs (166 atoms): 404 to 640 s each on 16 vCPUs (AMD EPYC, Intel Xeon)."]}